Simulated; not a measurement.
{"formula": "Li4Y3BiSe8", "space_group": "R-3m", "property": "electric field gradients and quadrupole couplings", "method": {"name": "r²SCAN", "program": "dft", "known_error": "In our tests on 74 crystals, 83 quadrupole couplings of various elements lay typically 10% from the measured ones, and within 25% four times in five, though small ones can be far off."}, "notes": ["The gradients are for atoms at rest. Vzz is the tensor's principal value of largest size. A coupling is the size of eQVzz/h, for the isotope's tabulated quadrupole moment Q (Stone, IAEA, INDC(NDS)-0833, 2021, and for Bi arXiv:2503.19488). A site's number counts its element's sites in the structure's order. The gradients are calculated with harder PAW data than usual, which can change the gradients at elements other than Bi by about a tenth.", "Spin–orbit coupling is left out, which can move the gradients at and beside Bi. In our tests it moved some heavy elements' by next to nothing, and Bi's in Bi₂Se₃ by over half.", "The remaining notes are on the crystal's structure and ground state.", "Without spin–orbit coupling, the gap in r²SCAN of a compound of Pb, Bi or Po can be far wider than the real one, as it is in PbTe and Bi₂Te₃.", "With spin–orbit coupling a gap in r²SCAN is usually too narrow, so it needn't be nearer the real one than the gap without."], "structure": {"cell": {"a": 8.167, "c": 19.551}, "sites": [["Li", "3a", 0, 0, 0], ["Li", "9e", 0.5, 0, 0], ["Y", "9d", 0.5, 0, 0.5], ["Bi", "3b", 0, 0, 0.5], ["Se", "6c", 0, 0, 0.25], ["Se", "18h", 0.1641, 0.8359, 0.0817]], "relaxed_in": "r²SCAN", "starting_structure": "a calculated one from the Alexandria database"}, "values": {"sites": {"Li1": {"Vzz_1e21_V_per_m2": 0.007, "asymmetry": 0.0, "isotope": "7Li", "quadrupole_coupling_size_MHz": 0.007, "highest_NQR_line_MHz": 0.0035}, "Li2": {"Vzz_1e21_V_per_m2": 0.012, "asymmetry": 0.48, "isotope": "7Li", "quadrupole_coupling_size_MHz": 0.011, "highest_NQR_line_MHz": 0.006}, "Y": {"Vzz_1e21_V_per_m2": -0.54, "asymmetry": 0.09}, "Bi": {"Vzz_1e21_V_per_m2": -3.62, "asymmetry": 0.0, "Vzz_axis": "along c", "isotope": "209Bi", "quadrupole_coupling_size_MHz": 36.9, "highest_NQR_line_MHz": 6.15}, "Se1": {"Vzz_1e21_V_per_m2": -0.79, "asymmetry": 0.0}, "Se2": {"Vzz_1e21_V_per_m2": 12.3, "asymmetry": 0.06}}}, "ground_state": {"method": "r²SCAN", "program": "dft", "energy_above_hull_meV_per_atom": 4, "magnetic_order": "none"}, "notes_on_the_results": {"notes": ["By Löwdin's projections, Bi's p orbital along the axis of Vzz holds 0.75 electrons, and the two across it 0.73 each on average. These counts move charge from anions to cations, so they compare only between sites with like neighbours, and to about 0.03 electron. In our tests an imbalance of under 0.2 electron followed the gradient poorly."]}, "run_times": {"this_property": ["r²SCAN single point with electric field gradients (16 atoms, 5×5×5 k-mesh, 800 eV cutoff): 50 s on 4 vCPUs (Intel Xeon).", "r²SCAN single point (16 atoms, 5×5×5 k-mesh): 29 s on 4 vCPUs (Intel Xeon).", "Together these used 5.3 vCPU-minutes."]}}